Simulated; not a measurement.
{"formula": "Sc4Ru3Ir", "space_group": "I4/mmm", "property": "orbital make-up of the electronic states", "method": {"name": "r²SCAN, with Löwdin's projections of the states", "program": "our DFT code", "known_error": "In our tests on 61 crystals, our DFT code and VASP agreed within 0.05 eV on a centre and 1 point on a share nine times in ten, but another choice of orbitals often changes a share by 10 to 60% of itself, and typically moves a centre by 0.1 eV, or by 0.3 for an early metal's d and 0.7 for a metal's p."}, "notes": ["Our DFT code projects the states on free atoms' orbitals, made orthogonal by Löwdin's method, and our own script averages over energy, so counts and shares are approximate.", "A shell's centre is the mean energy of the middle 80% of its filled states, over all its element's atoms, and its marks are the means around their 10% and 90% points. Its count includes its share of the bonds, so a formally empty shell has one too.", "Energies are from the Fermi level, and states are counted down to −12 eV, or −17 for Sc 3d. A shell may have gaps between its marks, so its centre is a mean and needn't be a level. Weight in a distant band can pull a mark far out, and the centre too.", "Densities of states are of both spins, and are converged to about 5%, except beside narrow peaks and in dips. Those at the Fermi level are averaged over about 0.1 eV, so beside a steep edge they take in its tail.", "The rest of the states lies in shells that aren't named, such as most elements' outer s, or in no orbital, as between the atoms. Most metals' empty p shells aren't projected on, so their neighbours' counts and shares take in part of that weight.", "The d shell of Sc is wide enough to take in part of the neighbours' states, so its weight in the filled states and at the Fermi level can be too high.", "These states are calculated without spin–orbit coupling, which would split Ir 5d."], "structure": {"cell": {"a": 4.517, "c": 12.799}, "sites": [["Sc", "8g", 0, 0.5, 0.126], ["Ru", "2a", 0, 0, 0], ["Ru", "4e", 0, 0, 0.2497], ["Ir", "2b", 0, 0, 0.5]], "relaxed_in": "r²SCAN", "starting_structure": "a calculated one from the Alexandria database"}, "values": {"filled_shells": {"Sc 3d": {"electrons_per_atom": 1.8, "centre_eV": -1.96, "lower_mark_eV": -3.5, "upper_mark_eV": -0.4}, "Ru 4d": {"electrons_per_atom": 7.6, "centre_eV": -1.65, "lower_mark_eV": -3.1, "upper_mark_eV": -0.5}, "Ir 5d": {"electrons_per_atom": 8.1, "centre_eV": -2.56, "lower_mark_eV": -3.6, "upper_mark_eV": -1.0}}, "states_at_the_fermi_level_per_eV_per_atom": 0.57, "mean_states_per_eV_per_atom_in_ranges_from_the_fermi_level": {"−1.5 to 0 eV": 1.38, "−0.3 to 0 eV": 0.75, "0 to 0.3 eV": 0.5, "0 to 1.5 eV": 0.27}, "shares_at_the_fermi_level_percent": {"Sc 3d": 37, "Ru 4d": 33, "Ir 5d": 5, "the rest": 25}, "states_at_the_fermi_level_per_eV_per_atom_of_its_element": {"Sc 3d": 0.42, "Ru 4d": 0.5, "Ir 5d": 0.21}}, "ground_state": {"method": "r²SCAN", "program": "our DFT code", "energy_above_hull_meV_per_atom": 0, "magnetic_order": "none"}, "notes_on_the_results": {"notes": ["Within 1.5 eV of the Fermi level the density of states, per eV and atom and averaged over about 0.1 eV, is highest (1.96) at −1.00 eV. Within 1.5 eV of the Fermi level it is lowest (0.11) at +1.10 eV."]}, "run_times": {"this_property": ["Our DFT code, r²SCAN single point with density of states (8 atoms, 8×8×8 k-mesh, 16×16×16 k-mesh for the density of states): 18 s on 16 vCPUs (AMD EPYC)."]}}